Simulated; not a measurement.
{"formula": "CsAgP2O6", "space_group": "P2_1/c", "property": "relaxed structure and formation energy", "method": {"name": "r²SCAN", "program": "dft", "known_error": "On oxides and halides in our tests, it missed measured formation enthalpies by 0.07 eV per atom and volumes by 1% on average. Its competing phases and elements may have used any of our builds. Put on one zero, their energies agreed within 0.13 meV per atom in nine of ten, but about one magnetic run in fifty ended in another state."}, "notes": ["A learned potential took the relaxation's first steps, and DFT finished it. No distortion of lower symmetry was looked for, except any that an order of spins or orbitals brings, so the crystal may be unstable against one.", "The hull is built from a list of measured and predicted phases of these elements, in the same method. Most of those were relaxed by a learned potential and then loosely by DFT, which in a few left the potential's cell as it was.", "In our tests the cohesive energies of 22 transition metals missed by 0.4 eV per atom on average, and a compound carries its elements' errors in proportion.", "A label such as P1 counts that element's sites, in the structure's order.", "The formation energy is relative to bcc Cs, fcc Ag, black P (measured enthalpies usually start from red P or else from white P, which lies higher) and O₂ molecules.", "Our list of phases has no other structure of this formula, so none was compared.", "r²SCAN puts Cu's and Ag's filled d levels too high, so such a compound's gap is typically 0.8 to 1.5 eV too narrow, and can close."], "structure": {"cell": {"a": 6.475, "b": 13.712, "c": 7.501, "beta": 98.35}, "sites": [["Cs", "4e", 0.2377, 0.1591, 0.2446], ["Ag", "4e", 0.3122, 0.0277, 0.6864], ["P", "4e", 0.1823, 0.6385, 0.8682], ["P", "4e", 0.3268, 0.6668, 0.5163], ["O", "4e", 0.0305, 0.1504, 0.5828], ["O", "4e", 0.1625, 0.6684, 0.6581], ["O", "4e", 0.23, 0.6124, 0.3539], ["O", "4e", 0.2952, 0.5436, 0.8977], ["O", "4e", 0.3409, 0.7188, 0.9677], ["O", "4e", 0.459, 0.1423, 0.894]], "relaxed_in": "r²SCAN", "before_relaxation": {"source": "a calculated one from the Materials Cloud three-dimensional crystals database, as copied in the data set Massive Atomic Diversity", "space_group": "P2_1/c", "cell": {"a": 6.437, "b": 13.608, "c": 7.511, "beta": 98.25}, "sites": [["Cs", "4e", 0.2365, 0.1599, 0.2474], ["Ag", "4e", 0.3156, 0.0279, 0.6863], ["P", "4e", 0.1812, 0.6378, 0.8697], ["P", "4e", 0.328, 0.6648, 0.515], ["O", "4e", 0.0348, 0.1516, 0.5818], ["O", "4e", 0.1618, 0.6664, 0.658], ["O", "4e", 0.2275, 0.6104, 0.3514], ["O", "4e", 0.294, 0.5409, 0.9015], ["O", "4e", 0.3442, 0.7188, 0.9681], ["O", "4e", 0.4539, 0.1396, 0.8965]]}}, "values": {"formation_energy_eV_per_atom": -2.081, "energy_above_hull_meV_per_atom": 0, "cohesive_energy_eV_per_atom": 4.82, "band_gap_eV": 3.42, "gap_is_direct": false, "least_direct_gap_eV": 3.44, "density_g_per_cm3": 4.02, "volume_Å3_per_atom": 16.47, "magnetic_order": "none", "dimensions_of_bonding": 3, "is_polar": false, "nearest_neighbours_Å": {"P–O": 1.49, "Ag–O": 2.32, "Cs–O": 3.01}, "neighbours": {"Cs": "11 O at 3.01 to 3.75 Å [1 more O at 4.06 Å]", "Ag": "5 O at 2.32 to 2.72 Å", "P1 and P2": "4 O at 1.49 to 1.62 Å", "O1 and O6": "1 P at 1.49 Å, 1 Ag at 2.32 to 2.52 Å (P–O–Ag 120 to 136°) and 2 Cs at 3.04 to 3.20 Å", "O2": "2 P at 1.61 and 1.62 Å (132° apart) and 2 Cs at 3.66 and 3.69 Å", "O3": "1 P at 1.49 Å, 1 Ag at 2.40 Å (P–O–Ag 137°) and 1 Cs at 3.08 Å", "O4": "1 P at 1.49 Å, 2 Ag at 2.36 and 2.72 Å and 1 Cs at 3.01 Å", "O5": "2 P at 1.61 and 1.62 Å (136° apart) and 1 Cs at 3.33 Å"}, "shortest_distances_of_other_pairs_Å": {"Cs–P": 3.66, "Cs–Ag": 3.74}, "lowest_mixture_of_other_formulas": [{"formula": "AgPO3", "space_group": "P2_1/c", "share_of_atoms": 0.5, "formation_energy_eV_per_atom": -1.708, "structure_is_from": "the Materials Project"}, {"formula": "CsPO3", "space_group": "P2_1/c", "share_of_atoms": 0.5, "formation_energy_eV_per_atom": -2.452, "structure_is_from": "the Materials Project"}], "energy_above_that_mixture_meV_per_atom": -1}, "notes_on_the_results": {"notes": ["Through its 5 O, Ag shares an edge with 1 Ag, and corners with 5 P. Through its 4 O, P1 shares corners with 3 Ag and 2 P (P–O–P 132 to 136°). Through its 4 O, P2 shares corners with 2 Ag and 2 P (P–O–P 132 to 136°). That count leaves out Cs.", "The relaxed crystal is itself among the listed phases, one built by analogy with a form of RbAgP₂O₆.", "No moments survive from a start with parallel spins.", "The band gap is indirect, from the zone-boundary point k = (0.5, 0, 0) to Γ. The least direct gap lies at Γ. Here k is in the reciprocal axes of the conventional cell."]}, "run_times": {"relaxation_and_ground_state": ["The learned potential PET-MAD, first guess at the structure, which DFT may not use (40 atoms): 21 s on 4 vCPUs (AMD EPYC).", "r²SCAN single point, 2 runs (40 atoms): 12 s (18 k-points, spin-polarised) and 18 s (60 k-points) on 16 vCPUs (AMD EPYC).", "r²SCAN relaxation (40 atoms, 18 k-points, 8 steps): 24 s on 16 vCPUs (AMD EPYC).", "r²SCAN single point with band energies, 2 runs (40 atoms, 18 k-points): 15 s (bands at 20 k-points) and 27 s (bands at 47 k-points) on 16 vCPUs (AMD EPYC).", "Together these used 27 vCPU-minutes."]}}